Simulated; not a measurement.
{"formula": "Zn2MnSiO6", "space_group": "P2_1", "property": "effective masses", "method": {"name": "r²SCAN+U without spin–orbit coupling or phonons, as the bare bands' conductivity masses, averaged over each edge's carriers at 300 K", "program": "The DFT code and BoltzTraP2 26.3.1"}, "notes": ["A carrier's mass is the harmonic mean over directions.", "The distance to the next band is the least at one k-point, among the states within 0.1 eV of the edge.", "A density-of-states mass is that of one band with both spins which would hold as many carriers.", "The moments are held in their order, which a real crystal may have lost at 300 K. Another order, even of nearly the same energy, can halve or double a heavy mass.", "Values are capped at 50 mₑ. A heavier mass is only rough, and the interpolation's noise can make it far too light.", "These masses can depend strongly on the U, and with the same U two codes differed by a quarter in one of our tests. Real carriers in such a crystal may hop as small polarons, which are left out.", "Coordinates of k are in the reciprocal axes of the conventional cell.", "The remaining notes are on the crystal's structure and ground state.", "In our tests on oxides, the gap in r²SCAN with a U missed measured ones by 0.5 eV on average, and was about as often too wide as too narrow.", "r²SCAN+U can choose the wrong magnetic order, or give one to a crystal that really has none."], "caution": "Some of these results are doubtful; see the notes after them.", "values": {"electron_mass_mₑ": 3.1, "electron_masses_by_direction_mₑ": {"along a": 1.3, "along b": 5.5, "normal to the ab plane": "over 50"}, "electron_density_of_states_mass_mₑ": 5.7, "effective_density_of_conduction_states_at_300_K_per_cm3": 3.4e+20, "conduction_bottom_at": "zone-boundary point k = (0, 0.5, 0)", "distance_to_the_next_conduction_band_of_its_spin_eV": 0.0, "distance_to_the_conduction_bottom_of_the_other_spin_eV": 1.46, "hole_mass_mₑ": 7.8, "hole_masses_by_direction_mₑ": {"along b": 3.6, "along c": 10, "normal to the bc plane": "over 50"}, "hole_density_of_states_mass_mₑ": 7.1, "effective_density_of_valence_states_at_300_K_per_cm3": 4.8e+20, "valence_top_at": "near k = (0.5, 0.4, 0)", "distance_to_the_next_valence_band_of_its_spin_eV": 0.0, "distance_to_the_valence_top_of_the_other_spin_eV": 0.36}, "structure": {"cell": {"a": 7.751, "b": 5.137, "c": 11.099, "beta": 96.54}, "sites": [["Zn", "2a", 0.0464, 0, 0.0745], ["Zn", "2a", 0.093, 0.1731, 0.719], ["Zn", "2a", 0.4013, 0.9826, 0.2589], ["Zn", "2a", 0.4263, 0.1675, 0.9404], ["Mn", "2a", 0.2108, 0.345, 0.4546], ["Mn", "2a", 0.333, 0.8349, 0.5366], ["Si", "2a", 0.2244, 0.4879, 0.1698], ["Si", "2a", 0.2803, 0.6823, 0.8171], ["O", "2a", 0.0899, 0.6315, 0.0679], ["O", "2a", 0.1034, 0.513, 0.7932], ["O", "2a", 0.1286, 0.4842, 0.2954], ["O", "2a", 0.1298, 0.648, 0.5223], ["O", "2a", 0.2355, 0.9765, 0.8558], ["O", "2a", 0.248, 0.1475, 0.5962], ["O", "2a", 0.2569, 0.1911, 0.1261], ["O", "2a", 0.2687, 0.0206, 0.3925], ["O", "2a", 0.3892, 0.6863, 0.6982], ["O", "2a", 0.405, 0.6451, 0.1885], ["O", "2a", 0.4092, 0.5446, 0.9257], ["O", "2a", 0.4182, 0.5128, 0.4652]], "relaxed_in": "r²SCAN+U (U = 1.7 eV on Mn)", "starting_structure": "a calculated one from the Materials Project"}, "ground_state": {"method": "r²SCAN+U", "program": "dft", "energy_above_hull_meV_per_atom": 84, "magnetic_order": "ferromagnetic", "kind_of_order_is_decided_in_this_method": false}, "notes_on_the_results": {"notes": ["Electrons, whose edge lies at the zone-boundary point k = (0, 0.5, 0): 1.26 mₑ along a, 5.45 along b and over 570 normal to the ab plane, with a harmonic mean of 3.07. Their density-of-states mass, that of one band with both spins which would hold as many carriers as all their valleys do, is 5.67 mₑ. Two bands of one spin meet at the edge, to within 5 meV. The other spin's edge lies about 1.46 eV higher.", "Holes, whose edge lies at a point near k = (0.5, 0.4, 0): 3.58 mₑ along b, 10.4 along c and 110 normal to the bc plane, with a harmonic mean of 7.79. Their density-of-states mass, that of one band with both spins which would hold as many carriers as all their valleys do, is 7.12 mₑ. At the edge's own wavevector, the next band of its spin lies 0.05 eV lower. Among the states within 0.1 eV of the edge, that vertical distance falls to zero. The other spin's edge lies about 0.36 eV lower.", "HSE06 puts the conduction bottom near k = (0.04, 0.43, 0.06), so the electrons' masses may differ from these.", "HSE06 puts the valence top near k = (0.04, 0.43, 0.06), so the holes' masses may differ from these.", "The gap of these bands, 1.34 eV, is well under HSE06's, 2.63, but HSE06 can overstate the gaps of such compounds, so either may be the nearer.", "The remaining notes are on the crystal's structure and ground state.", "The crystal's relaxation moved far from the starting structure.", "The crystal's relaxation began in space group P2_1/c with 40 atoms in the primitive cell, and didn't keep that symmetry.", "The magnetic order is undecided, since an order that lay near or below parallel spins in rougher runs has no final run on this structure.", "The gap depends on the magnetic order: on the k-points of the final runs in r²SCAN+U, an order with opposed spins at +1.0 meV per Mn has a gap about 0.3 eV wider than the given order's."], "on_the_method": {"known_error": "We have no test on magnets or on bands as narrow as its electrons' and holes', whose masses depend strongly on the functional and the U, and whose real carriers often hop as small polarons."}}, "run_times": {"this_property": ["r²SCAN+U single point with band energies, 11 runs (40 atoms, 96 k-points, spin-polarised): from 90 s (bands at 2 k-points) to 5.3 min (bands at 160 k-points) on 16 vCPUs (AMD EPYC), summing to 38 min.", "BoltzTraP2, band interpolation and Boltzmann transport (40 atoms, 11 bands, 699 irreducible k-points): 24 s on 4 vCPUs (AMD EPYC).", "Together these used 10 vCPU-hours."]}}